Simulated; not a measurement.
{"formula": "BaSiF6", "space_group": "Fm-3m", "property": "electronic permittivity and Born charges", "method": {"name": "HSE06 perturbation theory, with the ions held, on the structure from r²SCAN", "program": "dft", "known_error": "In our tests of HSE06 on 19 crystals without moments, the electronic permittivity was typically 2% from the measured one, and at worst 35% too low."}, "notes": ["The indices and the reflectance, at normal incidence, hold well below the gap and above the vibrations, and the polarisability is by Clausius and Mossotti's relation.", "Tensors have x along a and y in the plane of a and b, and a Born tensor is that of the atom at its site's listed position, with a row for each direction of the field.", "The remaining notes are on the crystal's structure and ground state.", "The gap of a halide in r²SCAN is typically 25 to 35% too narrow, by our tests."], "caution": "Some of these results are doubtful; see the notes after them.", "values": {"electronic_permittivity": 1.72, "refractive_index": 1.31, "principal_refractive_indices": [1.312, 1.312, 1.312], "birefringence": 0.0, "reflectance_below_the_gap": 0.018, "electronic_polarisability_Å3_per_formula_unit": 7.27, "electronic_permittivity_tensor": [[1.72, 0, 0], [0, 1.72, 0], [0, 0, 1.72]], "born_charges_e": [{"site": "Ba", "mean": 2.54}, {"site": "Si", "mean": 3.69}, {"site": "F", "mean": -1.04, "tensor": [[-1.78, 0, 0], [0, -0.67, 0], [0, 0, -0.67]]}]}, "structure": {"cell": {"a": 8.567}, "sites": [["Ba", "4a", 0, 0, 0], ["Si", "4b", 0.5, 0.5, 0.5], ["F", "24e", 0.3023, 0, 0]], "relaxed_in": "r²SCAN", "starting_structure": "a calculated one from the Alexandria database"}, "ground_state": {"method": "r²SCAN", "program": "dft", "energy_above_hull_meV_per_atom": 85, "magnetic_order": "none"}, "notes_on_the_results": {"notes": ["The structure's stability wasn't tested in HSE06. In r²SCAN a vibration at Γ is imaginary, at 31i cm⁻¹.", "The remaining notes are on the crystal's structure and ground state.", "The crystal lies 85 meV per atom above another structure of this formula, a measured one (COD 1530106) in space group R-3m."]}, "run_times": {"this_property": ["HSE06 single point (8 atoms, 16 k-points): 5 s on 16 vCPUs (Intel Xeon).", "HSE06 DFPT permittivity and Born charges with their ground state (8 atoms, 16 k-points, further k-points of its own for the field's response): 17 s on 16 vCPUs (Intel Xeon).", "Together these used 5.9 vCPU-minutes."]}}